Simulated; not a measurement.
{"formula": "Pb2Ge(SeO3)4", "space_group": "P2_1/c", "property": "lattice thermal conductivity", "of": {"temperature_K": 300}, "method": {"name": "the phonons' Boltzmann equation with three-phonon, four-phonon and isotope scattering, and wave-like tunnelling between branches, on forces from r²SCAN", "program": "The DFT code, phono3py 4.13 and FourPhonon 1.3, with our own scripts for the force constants", "known_error": "In our test of r²SCAN near 300 K on 44 crystals that are bonded in three dimensions, it lay typically 13% above single crystals' measured values and 50% above polycrystals', and one in ten was off by a factor of 2."}, "notes": ["The crystal is taken as perfectly ordered, and any mixing of its elements on one kind of site, as in a solid solution, would usually lower the conductivity, and greatly if their masses differ widely.", "The conductivity is a mean over directions, for the perfect lattice as it is at 0 K, whether or not that survives to this temperature.", "The force constants were fitted to the forces in 70 randomly displaced supercells, with Born charges found by perturbation theory with r²SCAN.", "The strongest bonds set the cubic forces' share, which says little of a loosely held atom.", "The carriers' medians are weighted by the heat that each mode carries, and that of the free path needn't be the product of the other two. These medians follow whichever modes still carry the heat, so more scattering can raise them.", "Branches are counted from the lowest at each wavevector.", "The phonons' mesh has 125 wavevectors, and a listed mode's share of the heat is that of all its equivalent wavevectors together. The modes nearest Γ also stand for the longer waves that the mesh misses, so their shares, and those of the lowest frequencies, depend on the mesh.", "Tunnelling between branches is in the conductivity, and is left out of the shares of the heat and of the medians.", "An element's sites are numbered in the order in which the structure lists them.", "Wavevectors q are in the reciprocal axes of the conventional cell.", "The vibrations are calculated without spin–orbit coupling, which can shift them with such heavy atoms.", "The remaining notes are on the crystal's structure and ground state.", "The gap in r²SCAN is typically 20 to 30% too narrow, by our tests.", "With spin–orbit coupling a gap in r²SCAN is usually too narrow, so it needn't be nearer the real one than the gap without."], "caution": "The crystal's structure or ground state is in some doubt; see the notes after the results.", "values": {"conductivity_W_per_m_K": 1.5, "conductivity_by_axis_W_per_m_K": {"a": 1.6, "b": 1.2, "c": 1.7}, "principal_conductivities_W_per_m_K": [1.2, 1.6, 1.8], "isotopically_pure_conductivity_W_per_m_K": 1.5, "conductivity_in_100_nm_grains_W_per_m_K": 1.2, "conductivity_by_axis_within_one_100_nm_grain_W_per_m_K": {"a": 1.2, "b": 0.97, "c": 1.3}, "frequency_below_which_heat_is_carried_in_100_nm_grains_cm-1": {"50%": 34, "90%": 194}, "percent_of_heat_by_the_lowest_three_branches_in_100_nm_grains": 62, "lattice_thermal_diffusivity_mm2_per_s": 0.69, "isochoric_heat_capacity_MJ_per_m3_K": 2.17, "heat_carriers": {"median_free_path_nm": 30, "median_speed_km_per_s": 1.8, "median_lifetime_ps": 14, "percent_of_heat_capacity_that_carries_half_the_heat": 0.47}, "frequency_below_which_heat_is_carried_cm-1": {"50%": 30, "90%": 142}, "percent_of_heat_by_frequency_cm-1": {"0 to 50": 74, "50 to 100": 12, "100 to 150": 5, "150 to 200": 2, "200 to 250": 1, "250 to 300": 2, "over 300": 5}, "percent_of_heat_by_branch": {"1": 26, "2": 26, "3": 20, "4": 2, "5": 1, "6": 1, "7 to 114": 25}, "modes_that_carry_the_most_heat": [{"branch": 3, "at": "q = (1/5, 0, 0)", "equivalent_wavevectors": 2, "frequency_cm-1": 29, "speed_km_per_s": 3.7, "lifetime_ps": 22, "percent_of_heat": 4.9}, {"branch": 3, "at": "q = (0, 0, 1/5)", "equivalent_wavevectors": 2, "frequency_cm-1": 27, "speed_km_per_s": 3.9, "lifetime_ps": 21, "percent_of_heat": 4.6}, {"branch": 2, "at": "q = (0, 0, 1/5)", "equivalent_wavevectors": 2, "frequency_cm-1": 18, "speed_km_per_s": 2.7, "lifetime_ps": 37, "percent_of_heat": 4.1}, {"branch": 1, "at": "q = (0, 0, 1/5)", "equivalent_wavevectors": 2, "frequency_cm-1": 16, "speed_km_per_s": 2.2, "lifetime_ps": 56, "percent_of_heat": 4.1}, {"branch": 1, "at": "q = (1/5, 1/5, 0)", "equivalent_wavevectors": 4, "frequency_cm-1": 25, "speed_km_per_s": 1.9, "lifetime_ps": 24, "percent_of_heat": 3.2}, {"branch": 2, "at": "q = (1/5, 0, 0)", "equivalent_wavevectors": 2, "frequency_cm-1": 20, "speed_km_per_s": 2.5, "lifetime_ps": 27, "percent_of_heat": 2.7}, {"branch": 3, "at": "q = (0, 1/5, 0)", "equivalent_wavevectors": 2, "frequency_cm-1": 30, "speed_km_per_s": 2.5, "lifetime_ps": 17, "percent_of_heat": 2.5}, {"branch": 2, "at": "q = (0, 1/5, 1/5)", "equivalent_wavevectors": 4, "frequency_cm-1": 26, "speed_km_per_s": 2.3, "lifetime_ps": 14, "percent_of_heat": 2.5}], "heat_capacity_weighted_anharmonic_linewidth_percent_of_frequency": 2.5, "cubic_forces_at_classical_thermal_displacements_percent_of_harmonic": 15, "four_phonon_percent_of_heat_carrying_phonons_scattering": 10, "tunnelling_percent_of_conductivity": 20}, "structure": {"cell": {"a": 9.014, "b": 6.69, "c": 9.313, "beta": 96.36}, "sites": [["Pb", "4e", 0.4618, 0.2372, 0.0966], ["Ge", "2a", 0, 0, 0], ["Se", "4e", 0.1586, 0.1888, 0.2949], ["Se", "4e", 0.2389, 0.6894, 0.1317], ["O", "4e", 0.0338, 0.1176, 0.8236], ["O", "4e", 0.127, 0.1921, 0.1069], ["O", "4e", 0.1685, 0.6669, 0.4841], ["O", "4e", 0.3229, 0.1916, 0.813], ["O", "4e", 0.3475, 0.6373, 0.7246], ["O", "4e", 0.3711, 0.5624, 0.0487]], "relaxed_in": "r²SCAN", "starting_structure": "a calculated one from the Materials Project"}, "ground_state": {"method": "r²SCAN", "program": "dft", "energy_above_hull_meV_per_atom": 0, "magnetic_order": "none"}, "notes_on_the_results": {"notes": ["The direction of the lowest principal value lies along b.", "The conductivity would be 9% higher without four-phonon scattering, and unchanged in the relaxation-time approximation.", "Our own correction for the longest sound waves, which phono3py's mesh samples poorly, gives 15% of the conductivity.", "The grains' walls are taken to scatter every phonon. The conductivity in grains includes 0.30 W/(m K) of tunnelling, which was calculated again with the walls' scattering added to the modes' widths. The values by axis within one grain include tunnelling.", "Tunnelling isn't calculated again for the mean values without four-phonon scattering and with one isotope of each element, but is held at 0.30 W/(m K).", "By the fitted force constants, the lowest optical mode at Γ is 46 cm⁻¹, with 76% of its kinetic energy on Pb and 12% on Se; and the lowest mode of the waves that double the cell, at q = (1/2, 0, 0), is 27 cm⁻¹, with 38% of its kinetic energy on Se (25% on Se1 and 13% on Se2), 29% on Pb, 21% on O and 12% on Ge. Under 40 cm⁻¹ the fit can be off by tens of cm⁻¹, and can hide a weak instability. A mode can be low because its atoms are heavy, so these shares needn't show which atom is held most loosely.", "A separate calculation of its harmonic spectrum, by frozen waves, found no imaginary mode at its own wavevectors.", "The remaining notes are on the crystal's structure and ground state.", "The ground state's band edges weren't searched for again with spin–orbit coupling, so its gap with that may be too wide."]}, "run_times": {"this_property": ["Drawing of randomly displaced supercells: 6 s on 4 vCPUs (AMD EPYC).", "r²SCAN single point, 74 runs: from 14 s (152 atoms, 2 k-points) to 2.5 min (190 atoms, 4 k-points) on 16 vCPUs, summing to 64 min.", "r²SCAN DFPT permittivity and Born charges with their ground state (38 atoms, 16 k-points, further k-points of its own for the field's response): 34 s on 16 vCPUs (Intel Xeon).", "phono3py and FourPhonon, phonon Boltzmann transport with three-phonon scattering and randomly sampled four-phonon processes, after a fit of force constants to given forces (38 atoms, 125 three-phonon q-points): 12 min on 16 vCPUs (AMD EPYC).", "Together these used 20 vCPU-hours."]}}